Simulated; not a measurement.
{"formula": "TaCo2B2", "space_group": "Cmc2_1", "property": "orbital make-up of the electronic states", "method": {"name": "r²SCAN, with Löwdin's projections of the states", "program": "our DFT code", "known_error": "In our tests on 61 crystals, our DFT code and VASP agreed within 0.05 eV on a centre and 1 point on a share nine times in ten, but another choice of orbitals often changes a share by 10 to 60% of itself, and typically moves a centre by 0.1 eV, or by 0.3 for an early metal's d and 0.7 for a metal's p."}, "notes": ["Our DFT code projects the states on free atoms' orbitals, made orthogonal by Löwdin's method, and our own script averages over energy, so counts and shares are approximate.", "A shell's centre is the mean energy of the middle 80% of its filled states, over all its element's atoms, and its marks are the means around their 10% and 90% points. Its count includes its share of the bonds, so a formally empty shell has one too.", "Energies are from the Fermi level, and states are counted down to −12 eV, or −17 for Ta 5d and B 2p. A shell may have gaps between its marks, so its centre is a mean and needn't be a level. Weight in a distant band can pull a mark far out, and the centre too.", "Densities of states are of both spins, and are converged to about 5%, except beside narrow peaks and in dips. Those at the Fermi level are averaged over about 0.1 eV, so beside a steep edge they take in its tail.", "The rest of the states lies in shells that aren't named, such as most elements' outer s, or in no orbital, as between the atoms. Most metals' empty p shells aren't projected on, so their neighbours' counts and shares take in part of that weight.", "These states are calculated without spin–orbit coupling, which would split Ta 5d.", "The remaining notes are on the crystal's structure and ground state.", "r²SCAN puts the magnetic metals Cr, Fe and Co too low in energy beside many of their compounds, so one that has been made can seem unstable, most of all where that element is among its competing phases."], "caution": "The crystal's structure or ground state is in some doubt; see the notes after the results.", "structure": {"cell": {"a": 3.192, "b": 9.493, "c": 6.292}, "sites": [["Ta", "4a", 0, 0.0855, 0], ["Co", "4a", 0, 0.1926, 0.3866], ["Co", "4a", 0, 0.3847, 0.1468], ["B", "4a", 0, 0.2548, 0.6958], ["B", "4a", 0, 0.4326, 0.8133]], "relaxed_in": "r²SCAN", "starting_structure": "a calculated one from the Alexandria database"}, "values": {"filled_shells": {"Ta 5d": {"electrons_per_atom": 3.9, "centre_eV": -3.5, "lower_mark_eV": -7.8, "upper_mark_eV": -0.7}, "Co 3d": {"electrons_per_atom": 7.8, "centre_eV": -2.42, "lower_mark_eV": -5.0, "upper_mark_eV": -0.6}, "B 2p": {"electrons_per_atom": 2.7, "centre_eV": -4.67, "lower_mark_eV": -8.2, "upper_mark_eV": -1.7}}, "states_at_the_fermi_level_per_eV_per_atom": 0.67, "mean_states_per_eV_per_atom_in_ranges_from_the_fermi_level": {"−1.5 to 0 eV": 0.88, "−0.3 to 0 eV": 0.66, "0 to 0.3 eV": 0.53, "0 to 1.5 eV": 0.47}, "shares_at_the_fermi_level_percent": {"Co 3d": 60, "Ta 5d": 23, "B 2p": 13, "the rest": 4}, "states_at_the_fermi_level_per_eV_per_atom_of_its_element": {"Ta 5d": 0.77, "Co 3d": 1.01, "B 2p": 0.22}}, "ground_state": {"method": "r²SCAN", "program": "our DFT code", "energy_above_hull_meV_per_atom": 44, "magnetic_order": "antiferromagnetic", "kind_of_order_is_decided_in_this_method": false}, "notes_on_the_results": {"notes": ["Within 1.5 eV of the Fermi level the density of states, per eV and atom and averaged over about 0.1 eV, is highest (1.38) at −1.00 eV. It stays above half of that from −2.08 to −0.58 eV, which reaches beyond those 1.5 eV. Within 1.5 eV of the Fermi level it is lowest (0.33) at +0.95 eV.", "The remaining notes are on the crystal's structure and ground state.", "Another structure of this formula, one from OQMD in space group I4/mmm, lies 40 meV per atom below the crystal.", "The magnetic order is undecided, since the lowest states are too close to rank with confidence. DFT often gives a metal weak moments that the real one lacks, so this one's may not be real."]}, "run_times": {"this_property": ["Our DFT code, r²SCAN single point with density of states (20 atoms, 392 k-points, 2,016-point k-mesh for the density of states, spin-polarised): 10 min on 16 vCPUs (Intel Xeon)."]}}